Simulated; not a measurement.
{"formula": "Cs2GeSe4", "space_group": "C2/m", "property": "Seebeck coefficient against doping and temperature", "of": {"carriers": "holes"}, "method": {"name": "Boltzmann equation at a constant relaxation time, on r²SCAN's bands with spin–orbit coupling and without rVV10", "program": "The DFT code and BoltzTraP2 26.3.1", "known_error": "In our only tests with gaps over 1 eV in r²SCAN, on three oxides and TiCoSb, whose gaps reach 2.2 eV, it fell short of all 14 measured coefficients, typically by a third. Our checks add no k-points between the lines that a note describes, so a value can occasionally be off by several times what they show, above all where many bands cross near an edge, as in a supercell."}, "notes": ["Each mass is that of one parabolic band with as many holes and the same conductivity or Seebeck coefficient.", "While one sign of carrier conducts, the coefficient depends on how the relaxation time changes with energy, and not on its length. The second set of values has scattering in proportion to the density of states, which in doped crystals missed measurements by more, nearly always falling short, and sometimes had the wrong sign.", "The highest power factor is sought among the dopings of 10¹⁷ to 10²¹ per cm³ that give the coefficient the carriers' own sign, and leave the Fermi level within 0.5 eV of the gap.", "Doping only moves the Fermi level in the static crystal's bands, which is crude at 10²¹ per cm³. Phonon drag and polarons are left out, and whether the crystal can be so doped or so heated isn't calculated.", "The remaining notes are on the crystal's structure and ground state.", "The gap in r²SCAN+rVV10 is typically 20 to 30% too narrow, by our tests."], "caution": "Some of these results are doubtful; see the notes after them.", "structure": {"cell": {"a": 15.293, "b": 7.615, "c": 10.082, "beta": 121.8}, "sites": [["Cs", "4i", 0.0897, 0, 0.3555], ["Cs", "4i", 0.3407, 0, 0.2157], ["Ge", "4i", 0.3415, 0, 0.7966], ["Se", "4i", 0.182, 0, 0.7689], ["Se", "4i", 0.3736, 0, 0.5995], ["Se", "8j", 0.0863, 0.2489, 0.0319]], "relaxed_in": "r²SCAN+rVV10", "starting_structure": "a calculated one from the Materials Project"}, "values": {"net_doping_per_cm3": [1e+18, 1e+19, 1e+20, 1e+21], "seebeck_coefficient_microvolt_per_K": {"300 K": [559, 362, 175, 27], "600 K": [633, 435, 238, 54], "900 K": [669, 470, 273, 80]}, "seebeck_coefficient_with_scattering_by_density_of_states_microvolt_per_K": {"300 K": [505, 310, 137, 19], "600 K": [596, 398, 206, 31], "900 K": [638, 439, 243, 50]}, "seebeck_coefficient_by_axis_microvolt_per_K": {"best conducting": {"300 K": [563, 366, 178, 29], "600 K": [636, 438, 242, 54], "900 K": [671, 472, 274, 79]}, "second": {"300 K": [552, 355, 165, -1], "600 K": [614, 416, 218, 45], "900 K": [653, 455, 257, 80]}, "third": {"300 K": [495, 297, 108, 56], "600 K": [581, 384, 193, 112], "900 K": [661, 463, 274, 152]}}, "conductivity_over_relaxation_time_1e18_per_ohm_m_s": {"300 K": [0.03, 0.3, 2.9, 20], "600 K": [0.026, 0.26, 2.5, 18], "900 K": [0.021, 0.21, 2.1, 15]}, "conductivity_over_relaxation_time_by_axis_1e18_per_ohm_m_s": {"best conducting": {"300 K": [0.076, 0.76, 7.4, 56], "600 K": [0.068, 0.67, 6.6, 49], "900 K": [0.056, 0.56, 5.5, 40]}, "second": {"300 K": [0.011, 0.11, 1.0, 4.1], "600 K": [0.0082, 0.081, 0.77, 4.1], "900 K": [0.0062, 0.061, 0.58, 3.6]}, "third": {"300 K": [0.0031, 0.03, 0.22, 0.56], "600 K": [0.0016, 0.016, 0.14, 0.73], "900 K": [0.0011, 0.011, 0.11, 0.77]}}, "undoped_seebeck_coefficient_microvolt_per_K": {"900 K": 259}, "undoped_seebeck_coefficient_with_scattering_by_density_of_states_microvolt_per_K": {"900 K": 513}, "undoped_seebeck_coefficient_by_axis_microvolt_per_K": {"best conducting": {"900 K": 341}, "second": {"900 K": null}, "third": {"900 K": -489}}, "undoped_conductivity_over_relaxation_time_1e18_per_ohm_m_s": {"900 K": 3.8e-05}, "undoped_conductivity_over_relaxation_time_by_axis_1e18_per_ohm_m_s": {"best conducting": {"900 K": 9.6e-05}, "second": {"900 K": 1.2e-05}, "third": {"900 K": 6.3e-06}}, "undoped_carriers_of_each_sign_per_cm3": {"900 K": 1100000000000000.0}, "fermi_level_below_the_valence_band_top_eV": {"300 K": [-0.1, -0.04, 0.03, 0.2], "600 K": [-0.26, -0.14, -0.01, 0.19], "900 K": [-0.45, -0.27, -0.08, 0.16]}, "conductivity_mass_in_electron_masses": {"300 K": [0.94, 0.94, 0.98, 1.4], "600 K": [1.1, 1.1, 1.1, 1.6], "900 K": [1.3, 1.3, 1.4, 1.9]}, "seebeck_mass_in_electron_masses": {"300 K": [1.7, 1.7, 1.7, 0.9], "600 K": [1.5, 1.5, 1.4, 0.92], "900 K": [1.3, 1.3, 1.3, 0.93]}, "highest_power_factor_over_relaxation_time_1e10_W_per_m_K2_s": {"300 K": 8.9, "600 K": 16, "900 K": 19}, "doping_at_that_power_factor_per_cm3": {"300 K": 1e+20, "600 K": 2e+20, "900 K": 3e+20}, "seebeck_coefficient_at_that_power_factor_microvolt_per_K": {"300 K": 155, "600 K": 178, "900 K": 188}, "gap_of_these_bands_eV": 2.0}, "ground_state": {"method": "r²SCAN+rVV10", "program": "dft", "energy_above_hull_meV_per_atom": 0, "magnetic_order": "none"}, "notes_on_the_results": {"notes": ["The bands have a gap of 2.00 eV, against a gap of 2.04 eV without spin–orbit coupling.", "Within 0.3 eV of their top, the valence bands have maxima at the zone-boundary point k = (1, 0, 0) (one valley) and at Γ (one valley, 0.21 eV lower). Here k is in the reciprocal axes of the conventional cell. Valleys with a barrier of under 15 meV between them count as one. Where two bands cross, the interpolation can make the crossing look like a valley.", "The sums count the calculated bands' states within 1.2 eV of the band edges, with BoltzTraP2's limit on the Fermi function's argument (fd._FD_XMAX) set to 60. For the second set, our script finds the mean squared velocity at each energy in bins of 0.005 meV, on up to eight randomly shifted k-meshes.", "BoltzTraP2 interpolated the bands from 404 k-points that symmetry leaves distinct, and misses further points near the edges by about 1 meV. The crystal's lattice planes lie up to 8.6 Å apart, so each k-point near a band edge was put on a line of 16 across the zone, at right angles to those planes. As a check, the sums were repeated with lines of half as many, and with a Fourier series that is smoother from one line to the next, each time with other random shifts. That changes the given tables of Seebeck coefficients and conductivities by 2% or less, with a coefficient's size taken as at least 86 μV/K and at most 500. Any that it changes by over 5%, or doesn't give, is null, as is an axis's coefficient wherever its conductivity is. So is any mass or power factor that rests on one, or itself changes by over 10%, or whose best doping isn't settled.", "The undoped values hang on the gap, and the coefficient above all on the assumption that electrons and holes have the same relaxation time. At 900 K they hold only for a perfect crystal, since a real one's defects can outnumber so few carriers. At 300 and 600 K so few carriers cross the gap that they aren't given.", "The values without an axis are for grains of all orientations side by side. In so low a symmetry the axes are the conductivity's principal ones, which are found anew at each doping and temperature. It can conduct under 5% as well along the third as it does at best, so the coefficient there is of little use.", "The remaining notes are on the crystal's structure and ground state.", "Learned potentials relaxed some other structures of this formula and put them higher, and DFT didn't calculate them, so one may still be lower."]}, "run_times": {"this_property": ["r²SCAN single point (14 atoms, 24 k-points): 13 s on 4 vCPUs (AMD EPYC).", "r²SCAN single point (14 atoms, 96 k-points): 8 s on 16 vCPUs (AMD EPYC).", "r²SCAN single point with band energies, 3 runs (14 atoms, 24 k-points): from 12 s (bands at 40 k-points) to 14 s (bands at 60 k-points) on 16 vCPUs (AMD EPYC), summing to 39 s.", "r²SCAN single point with band energies (14 atoms, 24 k-points, bands at 10 k-points): 17 s on 4 vCPUs (AMD EPYC).", "r²SCAN+SOC single point with band energies, 3 runs (14 atoms, 24 k-points): from 43 s (bands at 32 k-points) to 1.7 min (bands at 88 k-points) on 16 vCPUs (Intel Xeon), summing to 3.6 min.", "r²SCAN+SOC single point with band energies, 2 runs (14 atoms, 24 k-points, bands at 123 k-points): 2.6 to 3.7 min each on 16 vCPUs (Intel Xeon).", "BoltzTraP2, band interpolation and Boltzmann transport, 3 runs (14 atoms, 14 bands): from 9 s to 14 s (both of those: 404 irreducible k-points) on 4 vCPUs (AMD EPYC), summing to 32 s.", "BoltzTraP2, band interpolation and search for valleys (14 atoms, 14 bands, 164 irreducible k-points): 3 s on 4 vCPUs (AMD EPYC).", "Together these used 2.9 vCPU-hours."]}}